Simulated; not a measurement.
{"property": "hyperfine couplings of a paramagnetic defect, as ESR and ENDOR would see them", "host": "4H-SiC", "formula": "SiC", "defect": "C on a site of Si next to Mg on a site of Si", "symbol": "C_Si–Mg_Si", "charge": -1, "spin_S": "1/2", "lies_on": "the quasi-cubic site of Si and the quasi-cubic site of Si", "method": "Every coupling is calculated by DFT, and not measured, in the plane-wave PAW program VASP 6.6.1 (a patched build), with the tensors as in Szász, Hornos, Marsman and Gali (Phys. Rev. B 88, 075202). Each is under its method's name: the screened hybrid HSE06; DD-PBE0, an unscreened hybrid with a share of 1/ε∞ = 0.151 of exact exchange (with ε∞ from r²SCAN in our DFT code); the meta-GGA r²SCAN; or the GGA PBEsol. With less exact exchange a trapped carrier tends to spread further. The cell has 160 sites, on r²SCAN's lattice from our DFT code, with the Γ point alone, a cutoff of 405 eV and the PAW files C, Mg_pv and Si_GW. The starting structure and the spin came from an earlier search over sites, shapes and spins, in r²SCAN and HSE06 in our DFT code. HSE06 relaxed it at that spin, aiming at forces under 0.05 eV/Å. Each method was then made self-consistent at that one structure and spin, from HSE06's orbitals. To show the one k-point's error, which is probably smaller in the hybrids, PBEsol was also run on a 2×2×2 Monkhorst–Pack mesh. The contact term includes VASP's perturbative term for the core's polarisation at C, which VASP finds with a GGA's potential in every method. It leaves out the frozen core's polarisation at Mg and Si. The calculation is scalar-relativistic, with no spin–orbit coupling, and so has no g shift and no orbital term. It has no vibrations either. Nuclear spins, moments and abundances are from EasySpin's table, after Stone (IAEA INDC(NDS)-0658 and 0650).", "lab_check": "For nuclei other than transition-metal guests' own, the method passed its check against 73 measured couplings of 45 centres: HSE06's median error in a coupling's size was 7%, with 65 within 30%. DD-PBE0's was 7%, r²SCAN's 10% and PBEsol's 19%. HSE06's median error in 16 measured quadrupole couplings' sizes was 8%, and 58 of 71 centres had the point group of their source's model. Signs weren't checked, and many of the measured values were read from abstracts or from others' tables. Another 8 measured centres have no finished calculation.", "known_error": "In tests in HSE06 on a few centres, the largest coupling of the atom with the most spin changed by up to 7% in a cell twice as large (5 centres, in SiC, AlN, Si₃N₄ and HfO₂), by up to 3% with a higher cutoff and finer grids (9 centres), and by under 1% when relaxed further (10). In the first two of those tests, weaker couplings changed by up to 11% and 6%. All of those were at the Γ point. For five more centres in smaller cells of InGaZnO₄, In₂O₃ and ZnO, three of them at a mean-value point, the higher cutoff and finer grids changed none by over 4%. In narrower gaps the spin reaches further, and the errors are larger: for Se⁺ in Si, in PBEsol, 512 sites on a mesh changed the nearest Si's coupling by about 20%, and a weaker one by over a factor of two. Each PAW file was tested on a few small radicals or free ions, against all-electron X2C in PySCF in the same functional, with the coupling's operator by our own code. Each isotope below has VASP's error in a for the worst test with s-like spin, and for the worst with pure p or d spin, whose a comes from polarisation alone, where there was such a test. Those errors are percentages of the all-electron HSE06 value, and a positive one lies on the side away from zero. With p or d spin, much of r²SCAN's and PBEsol's difference from HSE06 in a is this error in the core's treatment, so b and the atoms' spins compare the functionals more fairly. The field gradients weren't tested in that way. Quadrupole couplings of B, Zn, Ga, Ge and In may be somewhat off. Searching 61 defects again, with three times the random moves, found a lower state at 7 of their 183 stable charges (4%).", "definitions": "Couplings are for H = S·A·I, with the state's whole spin S, and include the sign of the isotope's magnetic moment. The isotropic part a is the contact term. The axial part b is half of the dipolar principal value of largest size, so an axial tensor has a + 2b along its axis and a − b across it. At g = 2, 28.0 MHz splits a line by 1 mT. Vzz is the electric field gradient's principal value of largest size, and η is |Vxx − Vyy|/|Vzz|. In the methods other than HSE06, b and Vzz are from the principal values whose axes lie nearest to HSE06's. An atom's spin is the net spin, in electrons, of all the space that is nearer to it than to any other atom, so a vacancy's is shared among its neighbours. The parts by angular momentum are those within its PAW sphere, which misses much of a diffuse orbital and can take in some of a neighbour's. Places are in Å from the defect's middle. They and the axes are in the Cartesian frame of the primitive cell below. A small v is a vacancy.", "structure_in_HSE06": {"in_words": "One Mg lies on a 4-fold site of Si, with 4 C at 2.07 to 2.26 Å. One C lies on a 4-fold site of Si, with 4 C at 1.57 to 1.67 Å. Those two atoms are 3.14 Å apart.", "atoms_as_element_x_y_z_spin": ["Mg -0.78 1.36 -0.02 0.06", "C 0.78 -1.36 0.02 0.00", "C -0.55 -0.81 -0.60 0.61", "C 0.78 -2.93 -0.54 0.07", "C 2.13 -0.55 -0.54 0.01", "C 0.77 -1.34 1.69 0.01", "C 0.92 2.31 -0.68 0.03", "C -2.49 2.33 -0.68 0.03", "C -0.78 1.32 2.06 0.03"]}, "spin_on_all_atoms_by_element": {"HSE06": {"C": 0.91, "Mg": 0.06, "Si": 0.04}, "DD-PBE0": {"C": 0.9, "Mg": 0.06, "Si": 0.04}, "r²SCAN": {"C": 0.91, "Mg": 0.06, "Si": 0.03}, "PBEsol": {"C": 0.88, "Mg": 0.05, "Si": 0.06}, "PBEsol on the mesh": {"C": 0.88, "Mg": 0.06, "Si": 0.07}}, "isotopes": {"¹³C": {"I": "1/2", "γ/2π_MHz/T": 10.708, "natural_abundance_percent": 1.07, "tests_on_radicals": {"with s-like spin": {"all_electron_a_in_HSE06_MHz": 288, "VASP's_error_percent": {"HSE06": 1, "r²SCAN": 9, "PBEsol": 5}}, "with pure p spin": {"all_electron_a_in_HSE06_MHz": 83.2, "VASP's_error_percent": {"HSE06": 5, "r²SCAN": 40, "PBEsol": 19}}, "VASP's_error_in_b_in_HSE06_percent": 3}}, "²⁵Mg": {"I": "5/2", "γ/2π_MHz/T": -2.608, "Q_barn": 0.199, "natural_abundance_percent": 10.0, "tests_on_radicals": {"with s-like spin": {"all_electron_a_in_HSE06_MHz": -177, "VASP's_error_percent": {"HSE06": 0, "r²SCAN": -6, "PBEsol": 0}}, "VASP's_error_in_b_in_HSE06_percent": 1}}, "²⁹Si": {"I": "1/2", "γ/2π_MHz/T": -8.465, "natural_abundance_percent": 4.6832, "tests_on_radicals": {"with s-like spin": {"all_electron_a_in_HSE06_MHz": -416, "VASP's_error_percent": {"HSE06": 1, "r²SCAN": -5, "PBEsol": 2}}, "with pure p spin": {"all_electron_a_in_HSE06_MHz": -145, "VASP's_error_percent": {"HSE06": 3, "r²SCAN": -15, "PBEsol": 8}}, "VASP's_error_in_b_in_HSE06_percent": -1}}}, "about_the_shells": "No symmetry was imposed on the runs. The approximate point group has those of the crystal's operations that keep the nearby atoms within 0.07 Å (0.2 Å in a flexible network, if its bonds match), and the main spins and their couplings within 15%, in HSE06 or on a mesh if one was run. Spins and tensors are averaged over it, since the supercell and its k-point often have less symmetry than the defect. Where they split like nuclei by more than that, the group found is too low. A shell is the nuclei of one element that lie about as far from the defect's middle and whose principal values match within about 5% of the largest, by symmetry or by chance. Its values are their mean, and its place, neighbours and axis are those of one of them. Only the defect's own atoms, those with the most spin and the most strongly coupled are given, and none that lies nearly as close to the defect's image in the next cell. The values are for one frozen structure, whose spin can be gathered on fewer atoms than ESR finds. A real centre that hops or tunnels between like distortions shows their average, and one on another of the host's sites may differ.", "approximate_point_group": "C1", "shells": [{"nucleus": "¹³C", "count": 1, "role": "the defect's own", "place_Å": "0.78 -1.36 0.02", "from_the_nearest_atom_with_the_most_spin_Å": 1.57, "neighbours": "4 C at 1.57 to 1.67 Å", "spin_on_each_atom": {"HSE06": -0.004, "DD-PBE0": 0.0, "r²SCAN": -0.006, "PBEsol": 0.007, "PBEsol on the mesh": 0.004}, "spin_in_its_sphere_in_HSE06": {"s": -0.003, "p": -0.009}, "isotropic_a_MHz": {"HSE06": -21.4, "DD-PBE0": -18.7, "r²SCAN": -17.3, "PBEsol": -14.1, "PBEsol on the mesh": -13.6}, "core's_part_of_a_in_HSE06_MHz": 1.33, "axial_b_MHz": {"HSE06": 1.31, "DD-PBE0": 1.48, "r²SCAN": 1.34, "PBEsol": 1.75, "PBEsol on the mesh": 1.37}, "principal_values_in_HSE06_MHz": [-23.4, -21.9, -18.7], "axis_of_b_in_HSE06": "-0.31 0.95 0.10"}, {"nucleus": "²⁵Mg", "count": 1, "role": "the defect's own", "place_Å": "-0.78 1.36 -0.02", "from_the_nearest_atom_with_the_most_spin_Å": 2.26, "neighbours": "4 C at 2.07 to 2.26 Å", "spin_on_each_atom": {"HSE06": 0.057, "DD-PBE0": 0.055, "r²SCAN": 0.055, "PBEsol": 0.052, "PBEsol on the mesh": 0.055}, "spin_in_its_sphere_in_HSE06": {"s": -0.001, "p": 0.015, "d": 0.006}, "isotropic_a_MHz": {"HSE06": 4.06, "DD-PBE0": 4.4, "r²SCAN": 3.18, "PBEsol": 2.63, "PBEsol on the mesh": 1.74}, "axial_b_MHz": {"HSE06": -3.13, "DD-PBE0": -3.03, "r²SCAN": -3.11, "PBEsol": -2.74, "PBEsol on the mesh": -2.64}, "principal_values_in_HSE06_MHz": [7.2, 7.18, -2.19], "axis_of_b_in_HSE06": "-0.09 0.96 0.27", "quadrupole_coupling_eQVzz/h_MHz": {"HSE06": 18.1, "DD-PBE0": 17.3, "r²SCAN": 17.5, "PBEsol": 15.2, "PBEsol on the mesh": 15.4}, "η_in_HSE06": 0.15}, {"nucleus": "¹³C", "count": 1, "role": "the one with the most spin in HSE06", "place_Å": "-0.55 -0.81 -0.60", "neighbours": "1 C at 1.57 Å, 2 Si at 1.92 to 1.93 Å and 1 Mg at 2.26 Å", "spin_on_each_atom": {"HSE06": 0.614, "DD-PBE0": 0.579, "r²SCAN": 0.596, "PBEsol": 0.485, "PBEsol on the mesh": 0.482}, "spin_in_its_sphere_in_HSE06": {"s": 0.021, "p": 0.326}, "isotropic_a_MHz": {"HSE06": 72.4, "DD-PBE0": 62.1, "r²SCAN": 117, "PBEsol": 45.9, "PBEsol on the mesh": 45.5}, "core's_part_of_a_in_HSE06_MHz": -67.9, "axial_b_MHz": {"HSE06": 58.2, "DD-PBE0": 55.5, "r²SCAN": 58.7, "PBEsol": 46.0, "PBEsol on the mesh": 45.6}, "principal_values_in_HSE06_MHz": [189, 14.9, 13.4], "axis_of_b_in_HSE06": "0.07 0.93 0.36"}, {"nucleus": "¹³C", "count": 1, "place_Å": "0.78 -2.93 -0.54", "from_the_nearest_atom_with_the_most_spin_Å": 2.5, "neighbours": "1 C at 1.67 Å and 3 Si at 1.92 to 1.94 Å", "spin_on_each_atom": {"HSE06": 0.068, "DD-PBE0": 0.07, "r²SCAN": 0.07, "PBEsol": 0.072, "PBEsol on the mesh": 0.065}, "spin_in_its_sphere_in_HSE06": {"s": 0.007, "p": 0.041}, "isotropic_a_MHz": {"HSE06": 38.6, "DD-PBE0": 35.8, "r²SCAN": 43.7, "PBEsol": 30.7, "PBEsol on the mesh": 36.6}, "core's_part_of_a_in_HSE06_MHz": -7.68, "axial_b_MHz": {"HSE06": 7.78, "DD-PBE0": 7.97, "r²SCAN": 8.08, "PBEsol": 8.05, "PBEsol on the mesh": 6.97}, "principal_values_in_HSE06_MHz": [54.2, 30.9, 30.7], "axis_of_b_in_HSE06": "-0.38 0.92 0.01"}, {"nucleus": "²⁹Si", "count": 2, "place_Å": "-0.72 -0.47 -2.50", "from_the_nearest_atom_with_the_most_spin_Å": 1.93, "neighbours": "4 C at 1.86 to 1.93 Å", "spin_on_each_atom": {"HSE06": 0.005, "DD-PBE0": 0.006, "r²SCAN": 0.002, "PBEsol": 0.009, "PBEsol on the mesh": 0.01}, "spin_in_its_sphere_in_HSE06": {"s": -0.003, "p": -0.008, "d": 0.009}, "isotropic_a_MHz": {"HSE06": 28.3, "DD-PBE0": 25.3, "r²SCAN": 27.0, "PBEsol": 19.1, "PBEsol on the mesh": 18.6}, "axial_b_MHz": {"HSE06": 0.7, "DD-PBE0": 0.56, "r²SCAN": 0.61, "PBEsol": 0.26, "PBEsol on the mesh": 0.26}, "principal_values_in_HSE06_MHz": [29.7, 28.0, 27.2], "axis_of_b_in_HSE06": "0.13 0.72 0.68"}, {"nucleus": "¹³C", "count": 1, "place_Å": "-2.32 -3.12 -0.60", "from_the_nearest_atom_with_the_most_spin_Å": 2.91, "neighbours": "4 Si at 1.88 to 1.90 Å", "spin_on_each_atom": {"HSE06": 0.041, "DD-PBE0": 0.043, "r²SCAN": 0.043, "PBEsol": 0.045, "PBEsol on the mesh": 0.044}, "spin_in_its_sphere_in_HSE06": {"s": 0.003, "p": 0.024}, "isotropic_a_MHz": {"HSE06": 12.5, "DD-PBE0": 11.2, "r²SCAN": 14.5, "PBEsol": 9.0, "PBEsol on the mesh": 11.6}, "core's_part_of_a_in_HSE06_MHz": -4.8, "axial_b_MHz": {"HSE06": 4.68, "DD-PBE0": 4.78, "r²SCAN": 4.95, "PBEsol": 4.87, "PBEsol on the mesh": 4.67}, "principal_values_in_HSE06_MHz": [21.9, 7.99, 7.76], "axis_of_b_in_HSE06": "0.34 0.93 0.10"}, {"nucleus": "²⁹Si", "count": 1, "place_Å": "2.30 -3.95 0.02", "from_the_nearest_atom_with_the_most_spin_Å": 4.29, "neighbours": "4 C at 1.87 to 1.92 Å", "spin_on_each_atom": {"HSE06": 0.013, "DD-PBE0": 0.013, "r²SCAN": 0.013, "PBEsol": 0.014, "PBEsol on the mesh": 0.014}, "spin_in_its_sphere_in_HSE06": {"s": 0.001, "p": 0.008, "d": 0.002}, "isotropic_a_MHz": {"PBEsol": -3.47, "PBEsol on the mesh": -9.34}, "axial_b_MHz": {"HSE06": -3.33, "DD-PBE0": -3.43, "r²SCAN": -3.37, "PBEsol": -3.49, "PBEsol on the mesh": -2.99}, "principal_values_in_HSE06_MHz": [-11.9, -2.09, -1.69], "axis_of_b_in_HSE06": "0.75 -0.61 0.25"}, {"nucleus": "¹³C", "count": 1, "caution": "Some of these results are doubtful; see the notes after them.", "place_Å": "-0.78 1.32 2.06", "from_the_nearest_atom_with_the_most_spin_Å": 3.42, "neighbours": "3 Si at 1.82 to 1.83 Å and 1 Mg at 2.08 Å", "spin_on_each_atom": {"HSE06": 0.026, "DD-PBE0": 0.027, "r²SCAN": 0.026, "PBEsol": 0.028, "PBEsol on the mesh": 0.04}, "spin_in_its_sphere_in_HSE06": {"s": 0.001, "p": 0.015}, "isotropic_a_MHz": {"HSE06": 5.26, "DD-PBE0": 4.3, "r²SCAN": 5.99, "PBEsol": 2.57, "PBEsol on the mesh": 5.53}, "core's_part_of_a_in_HSE06_MHz": -2.95, "axial_b_MHz": {"HSE06": 2.95, "DD-PBE0": 3.05, "r²SCAN": 3.06, "PBEsol": 3.04, "PBEsol on the mesh": 4.05}, "principal_values_in_HSE06_MHz": [11.2, 2.33, 2.29], "axis_of_b_in_HSE06": "-0.02 0.46 0.89", "notes_on_the_results": {"caution": ["Between the one k-point and the mesh, PBEsol differs by over a third in this shell's largest hyperfine coupling, so every method is rough there."]}}], "agreement_between_methods": {"about": "Each is against HSE06. The overlap is 1 − Σ|s − s′|/Σ(|s| + |s′|) over all atoms, and is 1 where their spins are the same. The counts and the mean are over the shells above that have a principal value of 5 MHz or more in HSE06, and the mean is of the changes' sizes, in the principal value whose axis lies nearest to that of HSE06's largest.", "DD-PBE0": {"overlap_of_the_atoms'_spins": 0.96, "shells_with_the_same_sign_of_a": "8 of 8", "same_strongest_shell": true, "mean_change_in_the_largest_principal_value_percent": 7}, "r²SCAN": {"overlap_of_the_atoms'_spins": 0.97, "shells_with_the_same_sign_of_a": "8 of 8", "same_strongest_shell": true, "mean_change_in_the_largest_principal_value_percent": 13}, "PBEsol": {"overlap_of_the_atoms'_spins": 0.87, "shells_with_the_same_sign_of_a": "8 of 8", "same_strongest_shell": true, "mean_change_in_the_largest_principal_value_percent": 22}}, "host_crystal": {"space_group": "P6_3mc", "primitive_cell_Å": ["3.0779 0.0000 0.0000", "-1.5390 2.6655 0.0000", "0.0000 0.0000 10.0772"], "supercell_matrix": [[0, 4, 0], [2, -1, -1], [-5, -2, 0]], "nearest_image_Å": 12.3}, "run_times": ["a rough start in PBEsol or PBEsol+U, an HSE06 relaxation, and the couplings in HSE06 and then in the three other methods, and in PBEsol on a mesh, in VASP (160 atoms): 4,407 s on 16 vCPUs (AMD EPYC)."]}